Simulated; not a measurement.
{"formula": "NaTl3(SeO3)2", "space_group": "P-3m1", "property": "relaxed structure and formation energy", "method": {"name": "r²SCAN", "program": "our DFT code", "known_error": "On oxides and halides in our tests, it missed measured formation enthalpies by 0.07 eV per atom and volumes by 1% on average. Its competing phases and elements may have used any of our builds. Put on one zero, their energies agreed within 0.13 meV per atom in nine of ten, but about one magnetic run in fifty ended in another state."}, "notes": ["A learned potential took the relaxation's first steps, and DFT finished it. No distortion of lower symmetry was looked for, except any that an order of spins or orbitals brings, so the crystal may be unstable against one.", "The values with spin–orbit coupling rest on a further run, with no atom moved. All the others leave it out. In our tests on six compounds, our DFT code and VASP differed by 0.01 eV per atom on average in the coupling's effect on the formation energy.", "The hull is built from a list of measured and predicted phases of these elements, in the same method. Most of those were relaxed by a learned potential and then loosely by DFT, which in a few left the potential's cell as it was.", "Without spin–orbit coupling, which lowers free atoms of Tl, Pb, Bi and Po, the cohesive energy is too high.", "A label such as Tl1 counts that element's sites, in the structure's order.", "The formation energy is relative to bcc Na, hcp Tl, trigonal Se and O₂ molecules.", "Our list of phases has no other structure of this formula, so none was compared.", "The gap in r²SCAN is typically 20 to 30% too narrow, by our tests.", "With spin–orbit coupling a gap in r²SCAN is usually too narrow, so it needn't be nearer the real one than the gap without."], "structure": {"cell": {"a": 6.034, "c": 7.146}, "sites": [["Na", "1a", 0, 0, 0], ["Tl", "1b", 0, 0, 0.5], ["Tl", "2d", "1/3", "2/3", 0.1562], ["Se", "2d", "1/3", "2/3", 0.6955], ["O", "6i", 0.1868, 0.8132, 0.7983]], "relaxed_in": "r²SCAN", "before_relaxation": {"source": "a calculated one from the Open Quantum Materials Database", "space_group": "P-3m1", "cell": {"a": 6.04, "c": 7.057}, "sites": [["Na", "1a", 0, 0, 0], ["Tl", "1b", 0, 0, 0.5], ["Tl", "2d", "1/3", "2/3", 0.1572], ["Se", "2d", "1/3", "2/3", 0.6893], ["O", "6i", 0.185, 0.815, 0.7954]]}}, "values": {"formation_energy_eV_per_atom": -1.062, "energy_above_hull_meV_per_atom": 18, "cohesive_energy_eV_per_atom": 3.51, "band_gap_eV": 3.4, "gap_is_direct": false, "least_direct_gap_eV": 3.59, "density_g_per_cm3": 6.56, "volume_Å3_per_atom": 18.78, "magnetic_order": "none", "formation_energy_with_spin_orbit_eV_per_atom": -1.016, "band_gap_with_spin_orbit_eV": 3.2, "least_direct_gap_with_spin_orbit_eV": 3.4, "dimensions_of_bonding": 3, "is_polar": false, "nearest_neighbours_Å": {"Se–O": 1.7, "Na–O": 2.43, "Tl–O": 2.89}, "neighbours": {"Na": "6 O at 2.43 Å [NaO₆ octahedron]", "Tl1": "6 O at 2.89 Å", "Tl2": "9 O (3 at 2.98 and 6 at 3.04 Å)", "Se": "3 O at 1.70 Å [SeO₃ trigonal pyramid]", "O": "1 Se at 1.70 Å, 1 Na at 2.43 Å and 4 Tl (1 at 2.89, 1 at 2.98 and 2 at 3.04 Å)"}, "shortest_distances_of_other_pairs_Å": {"Tl–Se": 3.29, "Na–Tl": 3.57}, "lowest_mixture_of_other_formulas": [{"formula": "Tl2SeO3", "space_group": "P2_1/c", "share_of_atoms": 0.75, "formation_energy_eV_per_atom": -0.916, "structure_is_from": "OQMD"}, {"formula": "Na2SeO3", "space_group": "P2_1/c", "share_of_atoms": 0.25, "formation_energy_eV_per_atom": -1.573, "structure_is_from": "the Materials Project"}], "energy_above_that_mixture_meV_per_atom": 18}, "notes_on_the_results": {"notes": ["Through its 6 O, Na shares faces with 8 Tl, and corners with 6 Se. Through its 6 O, Tl1 shares faces with 2 Na, edges with 6 Tl, and corners with 6 Tl (Tl–O–Tl 168°) and 6 Se. Through its 9 O, Tl2 shares faces with 3 Na, 3 Tl and 1 Se, edges with 3 Tl and 3 Se, and corners with 9 Tl. Through its 3 O, Se shares a face with 1 Tl, edges with 3 Tl, and corners with 3 Na and 3 Tl.", "No moments survive from a start with parallel spins.", "The band gap is indirect, from a point near k = (0.31, 0.31, 0) to L. The least direct gap lies at L. Here k is in the reciprocal axes of the conventional cell."]}, "run_times": {"relaxation_and_ground_state": ["The learned potential PET-MAD, first guess at the structure, which DFT may not use (12 atoms): 11 s on 4 vCPUs (AMD EPYC).", "Our DFT code, r²SCAN single point, 2 runs (12 atoms): 3 s (36 k-points) and 8 s (4×4×4 k-mesh, spin-polarised) on 4 vCPUs (AMD EPYC).", "Our DFT code, r²SCAN relaxation (12 atoms, 4×4×4 k-mesh, 6 steps): 10 s on 4 vCPUs (AMD EPYC).", "Our DFT code, r²SCAN relaxation (12 atoms, 180 k-points, 2 steps): 8 s on 16 vCPUs (Intel Xeon).", "Our DFT code, r²SCAN single point with band energies, 3 runs (12 atoms, 4×4×4 k-mesh): from 4 s (bands at 19 k-points) to 10 s (bands at 10 k-points) on 4 vCPUs, summing to 22 s.", "Our DFT code, r²SCAN+SOC single point with band energies, 2 runs (12 atoms, 36 k-points): 6 s (bands at 10 k-points) and 18 s (with a search for the band edges over many further k-points) on 16 vCPUs (Intel Xeon).", "Together these used 12 vCPU-minutes."]}}